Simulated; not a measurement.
{"formula": "V3Al", "space_group": "P2_1/m", "property": "Bader charges", "method": {"name": "r²SCAN, with Bader's analysis of the density", "program": "our DFT code", "known_error": "In our tests on over 100 crystals, our DFT code's and VASP's mean charges of an element differed by 0.01 e in the median, and by about 0.3 e at most, in perchlorates, where our DFT code's match a calculation with all the electrons."}, "notes": ["Sites are numbered by element in the order of the structure's list, and are given only where an element's atoms differ by 0.05 e or more.", "A Bader charge is not an oxidation state: in a salt it's usually smaller, and in an alloy it also counts how the atoms share the space.", "Our own script averages the atoms' charges, and gives any maximum of the density on a bond between two like atoms of a non-metal or metalloid to those atoms.", "Electrons between the atoms, as in an electride, count as an atom's unless the density has a maximum there.", "The remaining notes are on the crystal's structure and ground state.", "r²SCAN can give a metal moments that are too large, or that the real one lacks, and can choose the wrong order."], "caution": "The crystal's structure or ground state is in some doubt; see the notes after the results.", "structure": {"cell": {"a": 5.131, "b": 4.167, "c": 5.294, "beta": 100.99}, "sites": [["V", "2e", 0.121, 0.25, 0.1973], ["V", "2e", 0.1136, 0.25, 0.7126], ["V", "2e", 0.634, 0.25, 0.9326], ["Al", "2e", 0.6339, 0.25, 0.4266]], "relaxed_in": "r²SCAN", "starting_structure": "a calculated one from the Alexandria database"}, "values": {"mean_charges_e": {"V": 0.09, "Al": -0.27}, "charges_of_unlike_sites_e": {"V1": 0.09, "V2": 0.01, "V3": 0.16}, "mean_basin_volumes_Å3": {"V": 13.5, "Al": 15.1}}, "ground_state": {"method": "r²SCAN", "program": "our DFT code", "energy_above_hull_meV_per_atom": 111, "magnetic_order": "antiferromagnetic"}, "notes_on_the_results": {"notes": ["The remaining notes are on the crystal's structure and ground state.", "The crystal lies 111 meV per atom above another structure of this formula, one from our own calculations in space group Fm-3m.", "Another structure of this formula, one from the Materials Project in space group Pm-3n, lies 15 meV per atom below the crystal."]}, "run_times": {"this_property": ["Our DFT code, r²SCAN single point with Bader charges (16 atoms, 384 k-points, spin-polarised): 1.7 min on 16 vCPUs (Intel Xeon)."]}}